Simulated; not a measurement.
{"film": "amorphous In₂O₃", "defect": "one H in an oxygen vacancy", "method": "Plane-wave PAW DFT in VASP 6.6.1, with the potentials In_d, Ga_d_GW, Zn, O and H, at 450 eV, in a periodic amorphous cell of about 72 metal atoms, made self-consistent at the one k-point (¼, ¼, ¼). Each run begins with a rough one in PBEsol, which in a charged cell gives a BRMIX warning, as it starts from neutral atoms. Every run is a single point at a structure that r²SCAN relaxed in our DFT code, in a cell that a learned potential had quenched. A defect's structure is a minimum from a search about one site. It needn't be the lowest there, nor its charge the stable one. The cell has one defect for about 100 O, and a uniform background cancels any charge. Its O are matched to the perfect film's by the least movement, which also names any vacant site, and a distance from the defect is from the nearest of that site and its H. r²SCAN and LAK are meta-GGAs, and HSE06 is a screened hybrid. A shift is a core electron's binding energy, as XPS sees it, less its element's mean in the perfect cell. An initial-state shift has no hole, and is that of the depth of r²SCAN's 1s level, for the metals too. A shift with the hole comes from the cost in total energy of taking an electron from one atom's O 1s, In 3d, Ga 2p or Zn 2p shell and out of the cell, while the valence electrons relax, without spin, and the atoms and the other core electrons are held. That cost less the 1s level's depth is set against its mean over eight O, or two atoms of that metal, drawn at random from the perfect cell, and the difference is added to the initial-state shift. A defect's cell is aligned with the perfect one on the levels of the half of the atoms that lie furthest from the defect. The atoms described are any hydroxyl's O, the nearest metal to any H on metal and, where electrons are trapped, the nearby metal or pair of metals whose spheres gain most s electrons in r²SCAN. Beside an H, those must also match the metals that hold the electrons in our DFT code. If that leaves no O or no metal, the most changed one is added, which is that within 4 Å whose 1s level the defect moves most, up or down. In, Ga and Zn count as bonded to O within 2.65, 2.35 and 2.5 Å, and to H within 2.45, 2.2 and 2.25, and H to O within 1.3.", "film's_making": "The film is modelled by 7 cubic, periodic and stoichiometric cells of 180 atoms, with no surface and no hydrogen of their own. A learned potential cooled each from a melt, at 30 K/ps from 1,900 to 700 K, at no pressure. Most compositions were cooled more slowly, but those like this one then tend to crystallise. 5 more of this film's cells were dropped for beginning to crystallise. r²SCAN relaxed the cells to zero pressure, though a cube keeps a shear stress of about 1 GPa, and aged them: it put a vacancy (neutral, and +2) or a proton at each O, or a hydride beside each metal atom, relaxed, undid that and relaxed again, and kept any form that was over 0.04 eV lower with no O–O or metal–metal bond. A wider search can still find lower ones. A sputtered or ALD film isn't made so, and its structure may differ.", "known_errors": "An initial-state shift can have the wrong sign beside a defect: in our first 450 or so defects, r²SCAN's hole added 0.4 to 1.0 eV at a hydroxyl, and took 0.3 to 1.0 eV from a metal with trapped electrons, 0.2 ± 0.1 from a hydride's metal and 0.1 ± 0.2 from an O beside a vacancy. Beside a charged defect that was alone, with no free carriers, the shifts would be roughly 0.2 eV higher for each positive charge and lower for each negative one, which can be 100% of them, and that isn't added. The few drawn atoms leave the zero of the shifts with a hole unsure by about 0.04 eV, or 8% of a shift of 0.5 eV. In five defects' cells, a cutoff of 600 eV or four k-points moved r²SCAN's shifts by at most 0.01 eV, or 2% of their mean size. Between gases, such shifts were within about 5% of those of PySCF with all electrons, though each metal had only two or three gases. No larger cell was tried, and no second code has repeated a film.", "lab_check": "Against hydroxyls' measured O 1s shifts in eight crystalline hydroxides and oxyhydroxides, r²SCAN's were 14% (0.16 eV) off on average, mostly too small, which passes our bar of 25%. LAK's and HSE06's were 12% off. In amorphous InGaZnO₄, ZnGa₂O₄ and ZnAl₂O₄, seven separations of O 1s from a metal's line, less the same in that metal's own oxide, were 92% (0.23 eV) off in r²SCAN, which misses that bar, though the sources themselves scatter by 0.1 to 0.3 eV. The shifts of metal–metal bonds in GaSe and InSe had the right sign and were 33% too small, but are too few for a test. No shift at a vacancy or a hydride was checked.", "series": "XPS shifts: single H atoms in oxygen vacancies in amorphous In₂O₃", "cell": {"name": "cell 7, site 91", "atoms_with_no_defect": "In72 O108", "side_Å": 13.59, "film's_density_g/cm³": 6.77}, "charge": "−1", "hydrogen_is": "H on metal", "metals_about_the_vacant_site_in_the_perfect_film": "In4", "atoms_within_4_Å_of_the_defect_or_described_below,_by_their_numbers_in_this_cell,_xyz_in_Å": "the vacant site: 1.97 -1.90 -0.74; H 179: 0.00 0.00 0.00; In 10: -0.53 -1.66 -0.01; In 9: 2.67 -0.79 -2.03; In 6: 1.97 -3.75 -1.72; In 37: 2.95 -2.29 1.08; O 111: 1.09 -1.53 1.74; O 162: -0.22 -3.10 -1.63; O 154: 2.56 -4.28 0.29; O 105: -2.25 -0.92 -1.16; O 89: 0.48 -0.23 -2.77; In 7: -1.59 0.58 -2.58; In 34: 1.40 0.31 2.73; O 158: 1.11 2.78 0.74; O 152: -0.72 2.41 -1.83; O 138: -0.53 1.15 2.84; O 101: 2.79 1.14 -1.24; O 88: -2.44 1.95 0.69; O 104: 3.33 -0.17 1.70; O 103: 1.57 -3.21 -3.86; In 70: 1.46 2.80 -1.37; In 33: -3.47 0.04 0.20; O 107: 4.16 -4.35 -2.08; In 16: -0.77 3.02 1.72; O 77: 4.92 -0.98 -2.51; O 82: -0.63 -3.35 1.25; O 177: 4.97 -2.94 0.96; In 49: -0.22 -2.02 -3.70; O 86: -3.05 -1.15 1.89; O 150: 2.95 -0.23 -4.15; In 52: 4.11 1.27 0.32", "about_this_form": ["A wider search in r²SCAN has since found a lower form at this site and charge.", "In r²SCAN this form's highest filled level lies over the conduction edge or within 0.3 eV of it, so in a larger cell the band may take its electrons.", "Its H is bonded as at charge +1, and metals nearby trap the two further electrons. Except in Ga-rich films with no In, such forms nearly always lie over their site's form at +1 in HSE06, even with the Fermi level at the conduction edge."], "atoms": [{"line": "O 1s of atom 105", "is": "the most changed O within 4 Å", "neighbours_(and_how_many_O_each_metal_has)": "In at 2.06 Å (5 O), In at 2.17 Å (6 O), In at 2.20 Å (4 O)", "from_the_defect_Å": 2.69, "in_the_perfect_film": "In at 2.05 Å (5 O), In at 2.09 Å (5 O), In at 2.15 Å (6 O)", "moved_from_there_Å": 0.72, "initial-state_shift_in_r²SCAN_eV": -0.35, "of_which_the_change_from_the_perfect_film_eV": -0.35, "shift_with_the_hole_eV": {"r²SCAN": -0.51, "LAK": -0.51, "HSE06": -0.54}}, {"line": "In 3d of atom 10", "is": "the nearest metal to an H on metal", "neighbours": "O at 2.10, 2.19, 2.20 and 2.39 Å; H at 1.75 Å; nearest metal In at 3.41 Å", "from_the_defect_Å": 1.75, "in_the_perfect_film": "O at 2.05, 2.10, 2.15, 2.17 and 2.25 Å; nearest metal In at 3.34 Å", "moved_from_there_Å": 0.38, "initial-state_shift_in_r²SCAN_eV": 0.15, "of_which_the_change_from_the_perfect_film_eV": -0.16, "shift_with_the_hole_eV": {"r²SCAN": -0.06, "LAK": -0.07, "HSE06": -0.13}}, {"line": "In 3d of atom 9", "is": "a metal with a share of the trapped electrons", "neighbours": "O at 2.09, 2.21, 2.30 and 2.38 Å; nearest metal In at 3.06 Å", "from_the_defect_Å": 1.84, "in_the_perfect_film": "O at 2.09, 2.12, 2.16, 2.19, 2.19 and 2.46 Å; nearest metal In at 3.21 Å", "moved_from_there_Å": 0.32, "s_electrons_gained_in_r²SCAN": 0.15, "initial-state_shift_in_r²SCAN_eV": 0.31, "of_which_the_change_from_the_perfect_film_eV": 0.53, "shift_with_the_hole_eV": {"r²SCAN": -0.38, "LAK": -0.36, "HSE06": -0.44}}, {"line": "In 3d of atom 6", "is": "a metal with a share of the trapped electrons", "neighbours": "O at 2.16, 2.19, 2.24, 2.28 and 2.30 Å; nearest metal In at 3.06 Å", "from_the_defect_Å": 2.09, "in_the_perfect_film": "O at 2.14, 2.16, 2.18, 2.21, 2.27 and 2.29 Å; nearest metal In at 3.28 Å", "moved_from_there_Å": 0.18, "s_electrons_gained_in_r²SCAN": 0.05, "initial-state_shift_in_r²SCAN_eV": 0.59, "of_which_the_change_from_the_perfect_film_eV": 0.33, "shift_with_the_hole_eV": {"r²SCAN": 0.1, "LAK": 0.11, "HSE06": 0.05}}], "other_atoms_within_4_Å": {"columns": "the atom (and its neighbours), its distance from the defect in Å, its initial-state shift in r²SCAN, and the change in that from the perfect film, in eV", "rows": ["In 37 (5 O, was 6 O) 2.11 0.64 0.35", "O 111 (In4) 2.56 -0.12 -0.20", "O 162 (In4) 2.65 0.32 0.04", "O 154 (In4) 2.66 0.38 0.23", "O 89 (In4) 2.82 -0.22 -0.04", "In 7 (6 O) 3.08 0.01 0.12", "In 34 (5 O) 3.09 0.32 0.08", "O 158 (In3) 3.09 -0.23 0.01", "O 152 (In4) 3.11 -0.27 0.00", "O 138 (In3) 3.11 -0.24 0.01", "O 101 (In3) 3.19 -0.08 0.16", "O 88 (In4) 3.20 -0.15 0.09", "O 104 (In4) 3.29 0.32 0.09", "O 103 (In4) 3.40 0.10 0.06", "In 70 (6 O) 3.44 0.11 0.07", "In 33 (5 O) 3.48 -0.12 -0.04", "O 107 (In4) 3.54 0.18 0.06", "In 16 (6 O) 3.56 -0.03 0.16", "O 77 (In3) 3.56 -0.34 -0.16", "O 82 (In3) 3.58 -0.20 -0.10", "O 177 (In3, was In4) 3.60 0.03 0.18", "In 49 (6 O) 3.68 -0.25 -0.10", "O 86 (In3) 3.77 -0.24 0.05", "O 150 (In4) 3.92 -0.08 0.14", "In 52 (5 O) 3.98 0.00 0.09"]}, "initial-state_shifts_in_r²SCAN_of_the_cell's_107_O": {"mean_change_from_the_perfect_film_of_the_18_within_4_Å_eV": 0.01, "greatest_eV": {"here": 0.66, "at_the_same_sites_in_the_perfect_film": 0.82}, "number_over_+0.8_eV": {"here": 0, "at_the_same_sites_in_the_perfect_film": 1}}, "rough_addition_to_the_shifts_beside_the_defect_if_it_were_alone,_with_no_background_or_free_carriers,_as_a_point_charge_in_the_film's_calculated_static_permittivity_eV": -0.16, "mean_seconds_for_one_hole_on_16_vCPUs,_with_the_last_two_starting_from_r²SCAN's_orbitals": {"the start in PBEsol": 219, "r²SCAN": 336, "LAK": 530, "HSE06": 1977}, "run_times": ["r²SCAN ground state, with core levels and field gradients, in VASP, 2 runs (180 atoms): 506 to 790 s each on 16 vCPUs (AMD EPYC, Intel Xeon).", "single points with a core hole in r²SCAN, then LAK, then HSE06, in VASP, 4 runs (180 atoms): 2,768 to 3,415 s each on 16 vCPUs (AMD EPYC, Intel Xeon).", "LAK ground state, with core levels and field gradients, in VASP (180 atoms): 1,027 s on 16 vCPUs (AMD EPYC).", "HSE06 ground state, with core levels and field gradients, in VASP (180 atoms): 3,215 s on 16 vCPUs (AMD EPYC)."]}